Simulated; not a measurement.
{"formula": "Na2LiGdI6", "space_group": "C2", "property": "magnetic ground state among collinear orders", "method": {"name": "r²SCAN+rVV10", "program": "dft", "known_error": "On compounds whose moments are Gd's in our tests, it told rightly whether a magnet has a net moment or is an antiferromagnet in 74 of 88, and gave a net moment to 14 of the 68 antiferromagnets. Its competing phases and elements may have used any of our builds. Put on one zero, their energies agreed within 0.13 meV per atom in nine of ten, but about one magnetic run in fifty ended in another state."}, "notes": ["The moments are spins alone, and a site's is that within a sphere whose radius is about 0.4 of its atom's shortest bond.", "The values with spin–orbit coupling rest on a further run, with no atom moved and the spins started along c. All the others leave it out.", "The gap of a halide in r²SCAN+rVV10 is typically 25 to 35% too narrow, by our tests.", "With spin–orbit coupling a gap in r²SCAN+rVV10 is usually too narrow, so it needn't be nearer the real one than the gap without."], "caution": "Some of these results are doubtful; see the notes after them.", "values": {"magnetic_order": "ferromagnetic", "kind_of_order_is_decided_in_this_method": false, "net_moment_μB_per_formula_unit": 7.0, "magnetisation_T": 0.22, "site_moments_μB": {"Gd": 7.01}, "with_spin_orbit": {"sizes_of_spin_moments_μB": {"Gd": 6.98}, "net_spin_moment_μB_per_formula_unit": 6.98}, "without_it_on_the_same_k_points": {"sizes_of_spin_moments_μB": {"Gd": 7.0}, "net_spin_moment_μB_per_formula_unit": 7.0}, "list_of_orders": [{"order": "spins opposed in half of the Gd–Gd pairs at 7.59 Å and none at 7.72 Å", "energy_meV_per_magnetic_atom": -0.1}, {"order": "spins opposed in all of the Gd–Gd pairs at 7.59 Å and all at 7.72 Å", "energy_meV_per_magnetic_atom": -0.1}, {"order": "spins opposed in all of the Gd–Gd pairs at 7.59 Å and none at 7.72 Å", "energy_meV_per_magnetic_atom": 0.0}, {"order": "spins opposed in half of the Gd–Gd pairs at 7.59 Å and all at 7.72 Å", "energy_meV_per_magnetic_atom": 0.0}, {"order": "parallel spins", "energy_meV_per_magnetic_atom": 0}]}, "structure": {"cell": {"a": 7.632, "b": 13.127, "c": 7.721, "beta": 110.02}, "sites": [["Na", "2a", 0, 0, 0], ["Na", "2b", 0, 0.4977, 0.5], ["Li", "2a", 0, 0.6625, 0], ["Gd", "2a", 0, 0.333, 0], ["I", "4c", 0.2405, 0.5011, 0.2433], ["I", "4c", 0.2399, 0.6727, 0.7593], ["I", "4c", 0.2447, 0.3266, 0.7584]], "relaxed_in": "r²SCAN+rVV10", "starting_structure": "a calculated one, made by putting other elements into a structure from the Materials Project or the Crystallography Open Database and relaxing it with the learned potential PET-OMat"}, "ground_state": {"method": "r²SCAN+rVV10", "program": "dft", "energy_above_hull_meV_per_atom": 8}, "notes_on_the_results": {"notes": ["By their coarse meshes of k-points, the list's energies can be several meV off.", "The magnetic order is undecided, since the lowest states are too close to rank with confidence. One of them has opposed spins and no net moment, and the values are for another. The spins lie 7.6 Å or more apart and hardly couple, so they would be paramagnetic at all but the lowest temperatures.", "No state is clearly lower than this one, of those found from six collinear starts. The list's distances and energies, per Gd, are from rougher runs with fewer k-points, on the structure relaxed from parallel spins. With the full k-points, and relaxed only where that promised a gain, the best other state lies 0.1 meV per Gd lower. That is so slight that parallel spins are shown by convention. The list leaves out further states, from 0.0 up."]}}